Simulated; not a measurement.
{"formula": "Rb2CrSe3", "space_group": "Cmcm", "property": "band gap", "method": {"name": "HSE06, without phonons or spin–orbit coupling", "program": "dft", "known_error": "In our tests HSE06 and r²SCAN disagreed on which magnets are half-metals, as on Co₂MnSi and Co₂FeSi, and we have no test of one spin's gap against measurement."}, "notes": ["HSE06 exaggerates a metal's splitting of the spins, and can make a half-metal of one that really has no such gap, or no moments.", "The calculation keeps the crystal's symmetry, so it could miss a gap that needs orbitals or charges to order, or atoms to pair.", "The remaining notes are on the crystal's structure and ground state.", "Without a U, r²SCAN+rVV10 can turn an insulating sulfide or selenide with moments into a metal, as r²SCAN did GaV₄S₈ in our tests, though most such metals had no gap in HSE06 either.", "r²SCAN+rVV10 can give a metal moments that are too large, or that the real one lacks, and can choose the wrong order."], "caution": "The crystal's structure or ground state is in some doubt; see the notes after the results.", "structure": {"cell": {"a": 12.119, "b": 9.065, "c": 6.605}, "sites": [["Rb", "8g", 0.1514, 0.1659, 0.25], ["Cr", "4c", 0, 0.5791, 0.25], ["Se", "4c", 0, 0.8354, 0.25], ["Se", "8e", 0.3631, 0, 0]], "relaxed_in": "r²SCAN+rVV10", "starting_structure": "a calculated one from the Alexandria database"}, "values": {"band_gap_eV": 0.0, "gap_of_one_spin_eV": 2.64}, "ground_state": {"method": "r²SCAN+rVV10", "program": "dft", "energy_above_hull_meV_per_atom": 76, "band_gap_eV": 0.0, "magnetic_order": "ferromagnetic"}, "notes_on_the_results": {"notes": ["It is a half-metal in HSE06: the minority spin has a gap of 2.64 eV, with the Fermi level about 0.4 eV above the gap's lower edge.", "In r²SCAN+rVV10 it is a half-metal too.", "The remaining notes are on the crystal's structure and ground state.", "Another structure of this formula, one from Alexandria in space group C2/c, lies 13 meV per atom below the crystal."]}, "run_times": {"this_property": ["HSE06 single point with band energies (12 atoms, 36 k-points, bands at 11 k-points, spin-polarised): 42 s on 16 vCPUs (AMD EPYC).", "PBEsol+U single point, 2 runs (12 atoms, 8 k-points, spin-polarised): 7 to 11 s each on 4 vCPUs (Intel Xeon).", "PBEsol+U search for the lowest filling of the orbitals (12 atoms, 8 k-points, spin-polarised, light settings): 9 s on 4 vCPUs (Intel Xeon).", "HSE06 single point (12 atoms, 36 k-points, spin-polarised): 34 s on 16 vCPUs (Intel Xeon).", "Together these used 22 vCPU-minutes."]}}